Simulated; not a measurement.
{"formula": "BaWN3", "space_group": "P2_1/c", "property": "refractive index and optical absorption", "method": {"name": "r²SCAN by independent particles, moved to HSE06's gap, without excitons, local fields, phonons or spin–orbit coupling", "program": "our DFT code", "known_error": "In our tests on 54 crystals with direct gaps over 1.2 eV, it missed the refractive index measured below the gap by 3% on average, while Abbe numbers were about a quarter too high, and absorption near the edge was often only half the measured."}, "notes": ["If p, d or f levels of W form a band edge, spin–orbit coupling mixes them, which can shrink the spread between polarisations.", "The onsets share the error of HSE06's gap. In our tests on 150 semiconductors to which it gave 1 to 4 eV, HSE06 missed the measured gap by 0.3 eV on average, and was up to about 1 eV too narrow in ionic ones.", "The remaining notes are on the crystal's structure and ground state.", "The gap in r²SCAN is typically 20 to 30% too narrow, by our tests."], "caution": "Some of these results are doubtful; see the notes after them.", "values": {"refractive_index_at_long_wavelengths": 2.69, "electronic_permittivity": 7.25, "refractive_index_at_589_nm": 3.18, "refractive_index_at_589_nm_by_polarisation": {"at 5° from c": 2.63, "along b": 2.99, "nearly perpendicular to the bc plane": 3.81}, "birefringence_at_long_wavelengths": 0.469, "birefringence_at_589_nm": 1.179, "abbe_number": null, "onset_of_direct_absorption_at_1_per_μm_eV": 2.35, "onset_above_band_gap_eV": 0.07, "onset_of_direct_absorption_at_10_per_μm_eV": 2.38, "direct_absorption_at_589_nm_per_μm": 0, "efficiency_of_an_ideal_solar_cell_0.5_μm_thick_by_direct_absorption_percent": 14.9}, "structure": {"cell": {"a": 7.603, "b": 5.733, "c": 10.22, "beta": 131.14}, "sites": [["Ba", "4e", 0.21, 0.2392, 0.3698], ["W", "4e", 0.3417, 0.7374, 0.638], ["N", "4e", 0.0825, 0.565, 0.5706], ["N", "4e", 0.2949, 0.7434, 0.9441], ["N", "4e", 0.375, 0.0596, 0.7081]], "relaxed_in": "r²SCAN", "starting_structure": "a calculated one from the Materials Project"}, "ground_state": {"method": "r²SCAN", "program": "our DFT code", "energy_above_hull_meV_per_atom": 37, "magnetic_order": "none"}, "notes_on_the_results": {"notes": ["Every transition is moved up by 0.54 eV, which makes the least direct gap 2.35 eV, as in HSE06. The band gap in HSE06 is 2.29 eV, and without phonons nothing is absorbed between the two.", "The transition across r²SCAN's least direct gap, at Γ, is allowed: its Kane energy 2|p|²/m is 2.83 eV, as a mean over polarisations.", "Some polarisation reaches 1 per μm at 2.35 eV, and at 2.64 eV all of them do, a spread of 0.29 eV. The first polarisation lies perpendicular to the bc plane and the last along c, 89° apart.", "Up to 9 eV, the mean ε₂, smoothed by 0.1 eV, has peaks of 6.1 at 2.9 eV, 7.4 at 3.8 eV, 5.7 at 5.0 eV and 5.5 at 8.0 eV.", "The mean index rises by 0.0731 from 656 to 486 nm, for an Abbe number of 29.9, which doesn't count, since the crystal absorbs at or near those wavelengths.", "Sunlight (AM1.5G) offers 9.2 mA/cm² above the band gap of 2.29 eV, of which a film 500 nm thick on a mirror, with no reflection at its front, absorbs 8.2 by direct transitions. With only the radiative loss of a perfect absorber with that gap, a film's efficiency would be 14.9%.", "Spin–orbit coupling, which is left out, narrows the least direct gap by 0.11 eV, and may move the onsets by as much.", "The remaining notes are on the crystal's structure and ground state.", "Only estimates put some other structures of this formula higher, so one may still be lower. They rest on stored DFT results in VASP's r²SCAN, shifted by a fit to the scale of our DFT code's r²SCAN. Only the shift depends on structures that a learned potential relaxed."]}, "run_times": {"this_property": ["Our DFT code, HSE06 single point with band energies (20 atoms, 36 k-points, bands at 10 k-points): 29 s on 16 vCPUs (AMD EPYC).", "Our DFT code, r²SCAN single point with independent-particle optics (20 atoms, 54 k-points, 186 bands, k·p interpolation between the k-points): 84 s on 4 vCPUs (AMD EPYC).", "Our DFT code, r²SCAN single point with independent-particle optics (20 atoms, 54 k-points, 1 k-point for the optics, 71 empty bands): 30 s on 4 vCPUs (AMD EPYC).", "Together these used 15 vCPU-minutes."]}}